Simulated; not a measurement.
{"series": "Ions by the loss of Cl from M(tBu)Cl, in the gas", "what_changes": "the central atom, M", "about": "These values are gathered from the members' own records, and the series may have further members that aren't given here. A pair of members is compared in the methods that have both. The methods disagree on it if two put it in opposite orders, each by more than any stated margin, and it's otherwise too close to tell if one is within that margin. Signs are counted likewise. A percentage is null where the mean size is within the margin. Agreement between methods doesn't show that they're right.", "quantities": [{"quantity": "the threshold at 0 K of dissociative attachment, with the electron on what is lost, in eV", "methods_and_checks": ["A threshold is the least energy that an electron has to bring for the parts at rest, with no barrier or resonance calculated, and a negative one means that the step gives out energy. Single points in PySCF, in a triple-zeta basis with diffuse functions (quadruple zeta for CCSD(T)), on ωB97X-D3(BJ) structures, with a shared spin–orbit shift and, unless the value is vertical, zero-point energy. A member may never have been made. Each ion has the lowest form that any start reached. Other isomers weren't searched for, and may lie lower. Thresholds of attachment aren't checked against measurements."], "members": [{"member": "e⁻ + Mg(tBu)Cl → Mg(tBu) + Cl⁻", "ωB97M-V": 1.25, "PBE0-D3(BJ)": 1.12, "r²SCAN-D4": 1.15, "B2GP-PLYP-D3(BJ)": 1.23, "CCSD(T)": 1.3}, {"member": "e⁻ + Se(tBu)Cl → Se(tBu) + Cl⁻", "ωB97M-V": -0.84, "PBE0-D3(BJ)": -0.73, "r²SCAN-D4": -0.8, "B2GP-PLYP-D3(BJ)": -0.83, "CCSD(T)": -0.81}, {"member": "e⁻ + Te(tBu)Cl → Te(tBu) + Cl⁻", "ωB97M-V": -0.86, "PBE0-D3(BJ)": -0.76, "r²SCAN-D4": -0.83, "B2GP-PLYP-D3(BJ)": -0.83, "CCSD(T)": -0.83}], "agreement": {"margin": 0.05, "all methods": {"on_each_member's_sign": {"agree": 3, "disagree": 0}, "on_each_pair's_order": {"agree": 2, "disagree": 0, "too_close_to_tell": 1}}, "PBE0-D3(BJ) against ωB97M-V": {"on_each_member's_sign": {"agree": 3, "disagree": 0}, "on_each_pair's_order": {"agree": 2, "disagree": 0, "too_close_to_tell": 1}, "mean_difference": 0.0267, "mean_absolute_difference_as_percent_of_the_mean_size": 11.5, "mean_absolute_difference_in_changes_between_members_as_percent_of_their_mean_size": 11.4}, "r²SCAN-D4 against ωB97M-V": {"on_each_member's_sign": {"agree": 3, "disagree": 0}, "on_each_pair's_order": {"agree": 2, "disagree": 0, "too_close_to_tell": 1}, "mean_difference": -0.01, "mean_absolute_difference_as_percent_of_the_mean_size": 5.8, "mean_absolute_difference_in_changes_between_members_as_percent_of_their_mean_size": 6.6}, "B2GP-PLYP-D3(BJ) against ωB97M-V": {"on_each_member's_sign": {"agree": 3, "disagree": 0}, "on_each_pair's_order": {"agree": 2, "disagree": 0, "too_close_to_tell": 1}, "mean_difference": 0.00667, "mean_absolute_difference_as_percent_of_the_mean_size": 2.0, "mean_absolute_difference_in_changes_between_members_as_percent_of_their_mean_size": 2.4}, "CCSD(T) against ωB97M-V": {"on_each_member's_sign": {"agree": 3, "disagree": 0}, "on_each_pair's_order": {"agree": 2, "disagree": 0, "too_close_to_tell": 1}, "mean_difference": 0.0367, "mean_absolute_difference_as_percent_of_the_mean_size": 3.7, "mean_absolute_difference_in_changes_between_members_as_percent_of_their_mean_size": 0.9}}}, {"quantity": "the threshold at 0 K of dissociative ionisation, in eV", "methods_and_checks": ["A threshold is the least energy that an electron has to bring for the parts at rest, with no barrier or resonance calculated, and a negative one means that the step gives out energy. Single points in PySCF, in a triple-zeta basis with diffuse functions (quadruple zeta for CCSD(T)), on ωB97X-D3(BJ) structures, with a shared spin–orbit shift and, unless the value is vertical, zero-point energy. A member may never have been made. Each ion has the lowest form that any start reached. Other isomers weren't searched for, and may lie lower. The check that follows covers only the members that are marked as within it. On 16 measured thresholds of dissociative ionisation (of halomethanes, three hydrides and three carbonyls), ωB97M-V is off by a mean of 0.25 eV (2.1%), which passes the limit of 3% that was set beforehand, as do its trends."], "members": [{"member": "e⁻ + Mg(tBu)Cl → Mg(tBu)⁺ + Cl + 2 e⁻", "ωB97M-V": 11.04, "PBE0-D3(BJ)": 10.92, "r²SCAN-D4": 11.01, "B2GP-PLYP-D3(BJ)": 10.9, "CCSD(T)": 10.99}, {"member": "e⁻ + Se(tBu)Cl → Se(tBu)⁺ + Cl + 2 e⁻", "ωB97M-V": 11.14, "PBE0-D3(BJ)": 11.09, "r²SCAN-D4": 11.09, "B2GP-PLYP-D3(BJ)": 11.03, "CCSD(T)": 11.14}, {"member": "e⁻ + Te(tBu)Cl → Te(tBu)⁺ + Cl + 2 e⁻", "ωB97M-V": 10.7, "PBE0-D3(BJ)": 10.65, "r²SCAN-D4": 10.62, "B2GP-PLYP-D3(BJ)": 10.58, "CCSD(T)": 10.67}], "agreement": {"margin": 0.05, "all methods": {"on_each_member's_sign": {"agree": 3, "disagree": 0}, "on_each_pair's_order": {"agree": 3, "disagree": 0}}, "PBE0-D3(BJ) against ωB97M-V": {"on_each_member's_sign": {"agree": 3, "disagree": 0}, "on_each_pair's_order": {"agree": 3, "disagree": 0}, "mean_difference": -0.0733, "mean_absolute_difference_as_percent_of_the_mean_size": 0.7, "mean_absolute_difference_in_changes_between_members_as_percent_of_their_mean_size": 15.9}, "r²SCAN-D4 against ωB97M-V": {"on_each_member's_sign": {"agree": 3, "disagree": 0}, "on_each_pair's_order": {"agree": 3, "disagree": 0}, "mean_difference": -0.0533, "mean_absolute_difference_as_percent_of_the_mean_size": 0.5, "mean_absolute_difference_in_changes_between_members_as_percent_of_their_mean_size": 11.4}, "B2GP-PLYP-D3(BJ) against ωB97M-V": {"on_each_member's_sign": {"agree": 3, "disagree": 0}, "on_each_pair's_order": {"agree": 3, "disagree": 0}, "mean_difference": -0.123, "mean_absolute_difference_as_percent_of_the_mean_size": 1.1, "mean_absolute_difference_in_changes_between_members_as_percent_of_their_mean_size": 6.8}, "CCSD(T) against ωB97M-V": {"on_each_member's_sign": {"agree": 3, "disagree": 0}, "on_each_pair's_order": {"agree": 3, "disagree": 0}, "mean_difference": -0.0267, "mean_absolute_difference_as_percent_of_the_mean_size": 0.2, "mean_absolute_difference_in_changes_between_members_as_percent_of_their_mean_size": 11.4}}}, {"quantity": "the threshold at 0 K of dissociative attachment, with the electron on what remains, in eV", "methods_and_checks": ["A threshold is the least energy that an electron has to bring for the parts at rest, with no barrier or resonance calculated, and a negative one means that the step gives out energy. Single points in PySCF, in a triple-zeta basis with diffuse functions (quadruple zeta for CCSD(T)), on ωB97X-D3(BJ) structures, with a shared spin–orbit shift and, unless the value is vertical, zero-point energy. A member may never have been made. Each ion has the lowest form that any start reached. Other isomers weren't searched for, and may lie lower. Thresholds of attachment aren't checked against measurements."], "members": [{"member": "e⁻ + Mg(tBu)Cl → Mg(tBu)⁻ + Cl", "ωB97M-V": 3.85, "PBE0-D3(BJ)": 3.72, "r²SCAN-D4": 3.83, "B2GP-PLYP-D3(BJ)": 3.82, "CCSD(T)": 3.76}, {"member": "e⁻ + Se(tBu)Cl → Se(tBu)⁻ + Cl", "ωB97M-V": 0.89, "PBE0-D3(BJ)": 0.97, "r²SCAN-D4": 0.91, "B2GP-PLYP-D3(BJ)": 0.83, "CCSD(T)": 0.77}, {"member": "e⁻ + Te(tBu)Cl → Te(tBu)⁻ + Cl", "ωB97M-V": 0.96, "PBE0-D3(BJ)": 1.03, "r²SCAN-D4": 0.98, "B2GP-PLYP-D3(BJ)": 0.93, "CCSD(T)": 0.86}], "agreement": {"margin": 0.05, "all methods": {"on_each_member's_sign": {"agree": 3, "disagree": 0}, "on_each_pair's_order": {"agree": 3, "disagree": 0}}, "PBE0-D3(BJ) against ωB97M-V": {"on_each_member's_sign": {"agree": 3, "disagree": 0}, "on_each_pair's_order": {"agree": 3, "disagree": 0}, "mean_difference": 0.00667, "mean_absolute_difference_as_percent_of_the_mean_size": 4.9, "mean_absolute_difference_in_changes_between_members_as_percent_of_their_mean_size": 7.1}, "r²SCAN-D4 against ωB97M-V": {"on_each_member's_sign": {"agree": 3, "disagree": 0}, "on_each_pair's_order": {"agree": 3, "disagree": 0}, "mean_difference": 0.00667, "mean_absolute_difference_as_percent_of_the_mean_size": 1.1, "mean_absolute_difference_in_changes_between_members_as_percent_of_their_mean_size": 1.4}, "B2GP-PLYP-D3(BJ) against ωB97M-V": {"on_each_member's_sign": {"agree": 3, "disagree": 0}, "on_each_pair's_order": {"agree": 3, "disagree": 0}, "mean_difference": -0.04, "mean_absolute_difference_as_percent_of_the_mean_size": 2.1, "mean_absolute_difference_in_changes_between_members_as_percent_of_their_mean_size": 1.0}, "CCSD(T) against ωB97M-V": {"on_each_member's_sign": {"agree": 3, "disagree": 0}, "on_each_pair's_order": {"agree": 3, "disagree": 0}, "mean_difference": -0.103, "mean_absolute_difference_as_percent_of_the_mean_size": 5.4, "mean_absolute_difference_in_changes_between_members_as_percent_of_their_mean_size": 1.0}}}]}